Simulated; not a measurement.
{"fragment": "Ru(tmm)(CO)2", "formula": "RuC6H6O2", "abbreviations": {"tmm": "trimethylenemethane, C4H6"}, "face": "RuAl(110)", "about": "Part of a network of reactions for the thermal atomic layer deposition of RuAl on itself. The slab was cut from the crystal at rev-vdW-DF2's lattice (a = 2.993 Å), and is 6.3 Å thick, with its lowest 50% of atoms held and Al and Ru outermost. In rev-vdW-DF2 its surface energy is 42% above that of the lowest face that was tried, (100), at chemical potentials midway between those of the film's equilibria with its two neighbouring solids. In rev-vdW-DF2's tests of this slab with Cl, CO and an adatom, a finer k-mesh than the energies' moved an energy of adsorption by up to 0.007 eV (0.4%), a wider cell (where the site was the same) by 0.01 eV (0.6%), and more held layers by 0.05 eV (2.7%), where the percentages are of those energies' mean size. The clean slab has no moment in rev-vdW-DF2, but r²SCAN+rVV10 has a magnetic state that is 1 meV an atom lower, which isn't used.", "method": "Plane-wave PAW DFT. rev-vdW-DF2 made the structures and vibrations, from starts that learned potentials proposed, and r²SCAN+rVV10, optB88-vdW and RPBE are single points on those structures. optB88-vdW is close kin to rev-vdW-DF2, so their agreement shows little, and RPBE has no dispersion, so it binds large fragments too weakly. A star marks what is adsorbed. Each fragment is alone in its cell on a clean face, where a film that grows is crowded and rough. Energies are electronic, with no zero-point energy unless they say so. The slab is Al32Ru32, with its lowest 32 atoms held, in a cell of 1.01 nm² by 25 Å, with a dipole correction. Its k-mesh is 2×2 shifted for structures and 3×3 for energies, which are extrapolated from a Gaussian smearing of 0.2 eV. Each energy had a search for lower electronic states. rev-vdW-DF2's also tested for a magnet, and the other methods have spin only where it found one. Free molecules and solids were relaxed in rev-vdW-DF2 too, in cells and meshes of their own, and each method has one cutoff for them and the slab. Atoms count as bonded within 1.22 times the sum of their covalent radii plus 0.1 Å, and hollows of different stacking aren't told apart. Wavenumbers are with the slab held still, so by the reduced mass the stretch of a bond to one of its atoms is too low, by up to about half where that atom is much the lighter.", "search": "The learned potential PET-MAD relaxed 112 starts, which were made by docking it at random sites. It then tried 96 changes to the lowest. Another learned potential relaxed 144 more starts. DFT relaxed 5 of the proposed structures.", "known_errors": ["Against 9 binding energies of H, O and small molecules on Ru, Rh and Ir, derived from measurements, the mean absolute error was 0.33 eV (29% of the mean size) in rev-vdW-DF2, 0.49 (43%) in r²SCAN+rVV10, 0.33 (29%) in optB88-vdW and 0.29 (25%) in RPBE. In rev-vdW-DF2, all of them were too strong. RPBE's error is mostly that of NH₃ and two alkanes, which it binds too weakly or not at all. In rev-vdW-DF2, 7 differences between them of over 0.2 eV (0.61 on average) were 25% off, and 100% had the right sign. So rev-vdW-DF2 missed our pass mark (0.2 eV and 25%, with differences under 50% off and 85% right in sign). Trends between faces are barely tested. No measured case had a halogen, a precursor or a large ligand, or was on Mo or a compound.", "In all 26 whole reactions that were checked against tabulated enthalpies (of metal halides, carbonyls and RuO₄), all four methods put the way from the gaseous precursor to the film too far uphill, by a mean 1.6 to 1.9 eV a molecule (47% to 57% of the mean size). Their spread doesn't show this error, and how it's shared among the steps is unknown.", "A random 75 early fragments were searched again, about three times as hard and from another seed. In rev-vdW-DF2 that found a state over 0.1 eV lower (3% of a mean formation energy) in 6 of them, by at most 0.8 eV. The larger ones among them had had about 50 to 65 starts on PET-MAD, where later ones have 112."], "first_starts_that_became_something_else_on_PET-MAD": {"Ru(tmm)(CO)* + CO*": 2, "Ru(tmm)C(CO)* + O*": 1, "Ru(CH2C(CH)CH2)(CO)2* + H*": 1}, "formation_energy_eV": {"reaction": "Ru(solid) + 6 CH4(g) + 2 H2O(g) → Ru(tmm)(CO)2* + 11 H2(g)", "rev-vdW-DF2": 5.34, "r²SCAN+rVV10": 5.73, "optB88-vdW": 5.36, "RPBE": 7.81, "range": "2.47 eV, 41% of their mean size (0.39 eV without RPBE)", "signs": "agree"}, "in_rev-vdW-DF2": {"bonded": "Ru to 2 Al and 2 Ru; C to 1 Ru; C to 1 Al and 2 Ru (×3); C to 1 Al and 1 Ru; O to 1 Ru (×2)", "bonds_to_the_slab_Å": {"Ru1–Al(s)": [2.51, 2.51], "Ru1–Ru(s)": [2.74, 2.93], "C5–Ru(s)": [2.16], "C6–Al(s)": [2.3], "C6–Ru(s)": [2.33, 2.4], "C9–Ru(s)": [2.26], "C9–Al(s)": [2.47], "C12–Ru(s)": [2.08, 2.17], "C12–Al(s)": [2.32], "O13–Ru(s)": [2.34], "C14–Ru(s)": [2.08, 2.19], "C14–Al(s)": [2.35], "O15–Ru(s)": [2.31]}, "own_bonds_Å": {"Ru1–C2": 2.09, "C2–C5": 1.45, "C5–C6": 1.48, "C5–C9": 1.45, "Ru1–C12": 2.01, "C12–O13": 1.24, "Ru1–C14": 2.02, "C14–O15": 1.24}, "bader_charge_e": -2.46, "bader_charges_e": {"Ru1": -0.12, "C2": -0.2, "C5": -0.06, "C6": -0.43, "C9": -0.3, "C12": 0.3, "O13": -1.07, "C14": 0.31, "O15": -1.07}, "work_function_eV": {"clean": 4.91, "with_it": 4.6}, "d_band_centre_of_the_bonded_atoms_when_clean_eV": -0.83, "largest_move_of_a_slab_atom_Å": 0.35, "wavenumbers_cm-1": "97 115 128 143 145 157 181 192 200 227 305 308 328 354 367 407 422 434 443 467 541 561 584 704 753 818 868 957 982 1004 1017 1080 1254 1299 1320 1390 1409 1447 1472 2651 2823 2897 2945 3019 3031", "poses_and_their_eV_above_it_on_the_structures_mesh": [["Ru to 2 Al and 2 Ru; C to 1 Ru; C to 1 Al and 2 Ru (×3); C to 1 Al and 1 Ru; O to 1 Ru (×2)", 0.0], ["Ru to 2 Al and 2 Ru; C to 1 Ru; C to 1 Al and 1 Ru; C to 1 Al and 2 Ru (×3); O to 1 Ru (×2)", 0.0], ["Ru to 2 Al and 2 Ru; C to 1 Al and 1 Ru; C to 1 Ru (×3); C to 1 Al and 2 Ru; O to 1 Ru", 0.1], ["Ru to 2 Al and 2 Ru; C to 1 Ru; C to 1 Al and 2 Ru (×2); O to 1 Ru", 0.25]], "structure_Å": "Ru1 0.00 0.00 1.93; C2 -1.10 1.17 3.27; H3 -1.54 0.46 3.98; H4 -0.34 1.82 3.74; C5 -2.05 1.85 2.41; C6 -1.78 3.16 1.80; H7 -0.80 3.63 2.12; H8 -2.60 3.88 2.03; C9 -3.35 1.29 2.11; H10 -3.58 0.32 2.58; H11 -4.20 1.99 2.20; C12 1.94 0.32 1.51; O13 2.77 0.80 2.30; C14 0.34 -1.95 1.53; O15 0.14 -2.93 2.27; Al(s) 0.62 1.36 -0.08; Al(s) -1.12 -1.04 -0.07; Ru(s) 1.68 -1.21 0.13; Ru(s) -2.00 1.38 0.31; Al(s) -2.88 3.86 -0.10; Ru(s) -0.24 3.75 0.05; Al(s) -4.56 1.38 -0.04; Ru(s) 3.24 1.28 0.06; Ru(s) -0.18 -3.48 0.05"}, "run_times": ["a search for a fragment's poses with the learned potential PET-MAD (79 atoms): 686 s on 16 vCPUs (Intel Xeon).", "relaxations with a learned potential, and not DFT (79 atoms): 28 s on one shared H100.", "rev-vdW-DF2 relaxation of a slab, 6 runs (64 to 79 atoms): 22 to 233 s each on 16 vCPUs (AMD EPYC, Intel Xeon).", "rev-vdW-DF2 single point on a slab, with a search for lower electronic states, 4 runs (64 to 79 atoms): 15 to 615 s each on 16 vCPUs (AMD EPYC, Intel Xeon).", "r²SCAN+rVV10 single point on a slab, with a search for lower electronic states, 2 runs (64 to 79 atoms): 202 to 203 s each on 16 vCPUs (AMD EPYC, Intel Xeon).", "optB88-vdW single point on a slab, with a search for lower electronic states, 2 runs (64 to 79 atoms): 29 to 59 s each on 16 vCPUs (AMD EPYC, Intel Xeon).", "RPBE single point on a slab, with a search for lower electronic states, 2 runs (64 to 79 atoms): 24 to 33 s each on 16 vCPUs (AMD EPYC).", "rev-vdW-DF2 force constants of an adsorbate by finite differences in the DFT code, 3 runs (79 atoms): 390 to 742 s each on 16 vCPUs (Intel Xeon)."]}